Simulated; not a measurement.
{"formula": "Hf4ZrZn5", "space_group": "P4/mmm", "property": "Bader charges", "method": {"name": "r²SCAN, with Bader's analysis of the density", "program": "our DFT code", "known_error": "In our tests on over 100 crystals, our DFT code's and VASP's mean charges of an element differed by 0.01 e in the median, and by about 0.3 e at most, in perchlorates, where our DFT code's match a calculation with all the electrons."}, "notes": ["A Bader charge is not an oxidation state: in a salt it's usually smaller, and in an alloy it also counts how the atoms share the space.", "Our own script averages the atoms' charges, and gives any maximum of the density on a bond between two like atoms of a non-metal or metalloid to those atoms.", "Electrons between the atoms, as in an electride, count as an atom's unless the density has a maximum there.", "The values leave out spin–orbit coupling."], "structure": {"cell": {"a": 3.288, "c": 16.442}, "sites": [["Hf", "2g", 0, 0, 0.2017], ["Hf", "2g", 0, 0, 0.4007], ["Zr", "1a", 0, 0, 0], ["Zn", "1d", 0.5, 0.5, 0.5], ["Zn", "2h", 0.5, 0.5, 0.1037], ["Zn", "2h", 0.5, 0.5, 0.3012]], "relaxed_in": "r²SCAN", "starting_structure": "a calculated one from the Alexandria database"}, "values": {"mean_charges_e": {"Hf": 1.07, "Zr": 1.08, "Zn": -1.07}, "mean_basin_volumes_Å3": {"Hf": 16.7, "Zr": 16.8, "Zn": 18.8}}, "ground_state": {"method": "r²SCAN", "program": "our DFT code", "energy_above_hull_meV_per_atom": 18, "magnetic_order": "none"}, "run_times": {"this_property": ["Our DFT code, r²SCAN single point with Bader charges (10 atoms, 484 k-points): 20 s on 4 vCPUs (AMD EPYC)."]}}